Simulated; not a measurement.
{"material": "amorphous SiO₂/largely crystalline HfO₂ with an oxide layer of 50% B and 50% Lu", "family": "dipole layers between amorphous silica and largely crystalline hafnia", "design": {"dopant": "B", "codopant": "Lu", "share": 50}, "added_cations_1e14_per_cm2": {"B": 3.63, "Lu": 3.63}, "method": "Learned potentials made this structure. NEP89 quenched the two films, and PET-MAD relaxed them, and then, with every mass set to 25 u, melted the middle of the stack at 5000 K, held it at 3200 K for 4.5 ps, cooled it to 1400 K in 9 ps and then to 100 K, and relaxed it. r²SCAN at 500 eV (PAW, Γ point, dipole correction) then relaxed it for up to 12 steps, towards 0.12 eV/Å. Atoms tagged 0 stayed where the potentials put them, and those tagged 2 moved as one body. The undoped stacks' and crystalline oxides' values were calculated beforehand in the DFT code, with the same PAW files. A threshold shift is the vacuum step of a blank, which is the same stack with a layer of HfO₂, less this stack's.", "check_against_measurements": "This method missed its check: for six elements, differences between mean shifts were 0.32 V off, where 0.25 was allowed and predicting no change gives 0.44. That supports a large change's direction, and not its size. The other quantities are unchecked. No measured shift was compared for B. No measured shift was compared for Lu.", "limits": "There is no silicon channel, gate metal or fixed charge, and the layer was put at the interface by hand. The potentials have no explicit long-range electrostatics. PET-MAD's energies favour large dipoles more than r²SCAN's do, so it probably exaggerates differences between layers. The slab's free faces can set its gap. The melt's height is fixed by an assumed volume for each oxide, which the added thickness mostly repeats.", "note": "This is one small glass. Its step scatters from glass to glass by 0.6 to 1.2 V, depending on the layer, so only the mean of many is a prediction. A state's shares are as the DFT code divides it among the atoms, and another division would give other shares.", "zero_of_the_shifts": "The blank only adds HfO₂ to HfO₂, which should shift nothing, yet its vacuum step lies 0.26 ± 0.05 V from that of the stack with no layer, for an unknown cause. So the zero of these shifts is unsure by about that much, and those from the blank were mostly more negative than the measured ones. This layer's mean shift is negative from the blank and positive from the stack with no layer, so the calculation doesn't show which way it moves a threshold.", "threshold_shift_of_all_cells_V": {"mean": -0.141, "standard_error": 0.079, "cells": 125, "mean_from_the_stack_with_no_layer": 0.133}, "left_out_of_the_mean_because": "the gap was under 0.2 eV", "r2SCAN": {"vacuum_step_hafnia_less_silica_eV": -1.641, "slab_gap_eV": 0.079, "highest_filled_state_shares": {"O": 0.73, "Si": 0.25, "Hf": 0.02, "Lu": 0.01, "B": 0.0}, "lowest_empty_state_shares": {"O": 0.75, "Si": 0.2, "Hf": 0.01, "Lu": 0.04, "B": 0.0}, "threshold_shift_V": -0.004, "largest_force_left_eV_per_angstrom": 0.065, "dopants": {"B": {"effective_coordination_number": 2.89, "oxygen_bond_angstrom": 1.372, "share_of_its_oxygens_on_Si": 0.18, "share_of_its_oxygens_on_Hf": 0.55}, "Lu": {"effective_coordination_number": 5.07, "oxygen_bond_angstrom": 2.199, "share_of_its_oxygens_on_Si": 0.56, "share_of_its_oxygens_on_Hf": 0.31}}, "Si_O_Si_bridges": 41, "oxygens_on_one_Si": 12, "O_O_bonds": 0}, "structure_from_the_learned_potentials": {"cell_angstrom": [10.5, 10.5, 29.0], "elements": "O Si Si O O Si Si O O Si O O Si O O O O O Si O O O O O O O O O Si O O Si O O O Si Si O O O Si O O O Si O O Si O O Si Si Si O Si O O O O Si O O Si Si Si O Si Si O O O O O O Hf O Hf Hf O O O O Hf Hf O Hf O O O O O O Hf Hf O O Hf Hf O O Hf O O Hf Hf O O O O Hf Hf O O Hf O O Hf O O O O O Hf O O Hf O Hf O Hf O O O O Hf O O O Hf O O O O Hf O O Lu O O O O O O B B B Lu O O Lu O O Lu B", "tags": "01110100000101101000111101010101000000001111011110100011100101011101100111221122212122111222121122112212222111121121112212121211122222121122112111111111111111111111", "positions_angstrom": [[0.079, 10.281, 7.771], [4.396, 9.051, 15.277], [7.099, 6.279, 12.065], [0.864, 3.572, 9.91], [1.404, 2.57, 7.567], [6.909, 3.352, 9.237], [5.028, 10.358, 7.136], [2.867, 2.865, 5.457], [10.083, 4.404, 7.791], [9.795, 4.608, 6.18], [2.537, 8.238, 8.54], [7.271, 7.214, 13.406], [1.362, 2.436, 5.946], [9.136, 9.106, 11.796], [4.497, 0.481, 11.072], [9.0, 10.304, 5.612], [7.662, 7.167, 10.777], [5.268, 10.115, 8.715], [1.043, 3.939, 8.367], [8.203, 4.44, 5.828], [8.622, 9.129, 9.211], [3.33, 10.008, 16.215], [1.18, 2.392, 12.339], [0.766, 9.039, 10.182], [4.459, 1.349, 6.832], [0.827, 10.274, 12.536], [0.972, 0.906, 5.556], [4.671, 8.253, 10.385], [0.024, 10.211, 6.134], [1.97, 4.753, 11.949], [4.045, 9.175, 6.602], [4.584, 2.116, 11.064], [6.815, 3.069, 7.611], [0.403, 8.743, 5.612], [2.076, 5.134, 7.972], [9.358, 0.05, 8.824], [3.682, 5.298, 8.194], [0.218, 3.483, 5.419], [10.279, 6.094, 5.73], [7.656, 1.917, 5.493], [4.295, 6.772, 10.94], [0.435, 6.77, 12.83], [5.496, 6.125, 11.787], [4.874, 2.842, 12.459], [0.621, 7.326, 6.353], [4.007, 5.641, 9.75], [10.279, 2.88, 14.195], [5.239, 9.76, 10.297], [6.736, 9.702, 10.902], [2.228, 7.192, 6.142], [5.504, 2.976, 13.983], [4.264, 2.882, 6.303], [7.805, 0.562, 6.357], [8.265, 0.832, 7.902], [10.467, 9.941, 11.269], [4.258, 2.439, 14.918], [7.911, 4.925, 12.259], [6.435, 10.212, 6.353], [4.238, 3.925, 7.561], [1.529, 6.31, 11.784], [4.31, 6.599, 7.441], [1.064, 6.515, 10.209], [3.308, 7.849, 7.151], [1.803, 3.34, 11.214], [1.117, 7.798, 9.232], [9.874, 0.643, 10.247], [7.058, 3.302, 6.04], [8.001, 8.73, 10.668], [2.983, 7.046, 11.835], [5.545, 3.432, 5.424], [0.199, 7.421, 7.937], [3.146, 2.689, 10.578], [8.85, 0.702, 16.018], [7.242, 5.691, 17.55], [4.268, 3.75, 22.055], [0.386, 3.753, 23.53], [6.253, 9.142, 19.581], [3.577, 7.311, 17.832], [5.684, 5.505, 21.572], [3.154, 5.5, 21.767], [2.828, 0.248, 23.578], [4.617, 5.448, 17.746], [6.932, 1.999, 23.156], [0.566, 5.389, 19.468], [8.406, 5.5, 21.768], [6.933, 8.998, 23.156], [1.601, 3.492, 19.26], [1.973, 7.543, 16.588], [4.94, 8.986, 18.048], [8.078, 7.248, 23.579], [5.637, 3.753, 23.528], [5.681, 2.003, 21.57], [3.267, 3.905, 18.164], [1.683, 8.997, 23.157], [2.599, 3.404, 16.314], [10.458, 8.427, 17.557], [1.683, 5.499, 23.158], [4.27, 7.25, 22.057], [9.828, 5.577, 17.912], [6.962, 3.624, 19.171], [1.683, 1.999, 23.156], [0.387, 0.252, 23.529], [5.92, 4.492, 14.458], [9.52, 3.75, 22.056], [9.519, 7.251, 22.056], [0.386, 7.254, 23.532], [0.432, 2.003, 21.572], [6.877, 2.172, 13.984], [7.01, 0.393, 20.108], [7.278, 10.082, 16.522], [5.85, 5.551, 19.385], [3.155, 8.999, 21.768], [4.503, 3.885, 19.918], [8.537, 7.34, 17.957], [8.078, 0.248, 23.578], [4.03, 2.003, 18.19], [0.276, 1.943, 19.41], [8.655, 5.6, 15.063], [2.828, 7.246, 23.58], [3.154, 2.001, 21.766], [7.181, 7.185, 19.575], [8.405, 9.0, 21.768], [3.462, 0.04, 18.183], [2.829, 3.749, 23.581], [10.068, 7.304, 19.871], [9.518, 0.25, 22.054], [4.479, 0.189, 19.966], [5.858, 1.838, 19.379], [9.876, 0.2, 19.98], [4.268, 0.25, 22.055], [5.636, 0.254, 23.528], [0.434, 5.504, 21.573], [8.405, 2.001, 21.766], [5.636, 7.253, 23.531], [0.572, 9.136, 19.387], [0.433, 9.003, 21.572], [7.957, 7.999, 16.11], [0.381, 8.655, 15.212], [6.933, 5.499, 23.157], [5.683, 9.003, 21.573], [4.548, 7.097, 19.866], [9.647, 3.788, 19.867], [8.079, 3.749, 23.58], [8.468, 4.069, 17.941], [7.873, 9.226, 18.303], [8.21, 3.04, 16.235], [9.368, 7.318, 14.118], [6.368, 0.93, 17.649], [3.583, 9.061, 13.902], [2.27, 5.829, 18.635], [1.531, 0.56, 18.67], [2.459, 8.749, 18.945], [5.851, 9.737, 15.221], [8.937, 1.912, 16.565], [0.906, 2.453, 13.694], [2.958, 2.62, 15.276], [6.545, 6.32, 15.349], [1.964, 1.871, 14.532], [4.639, 7.532, 15.93], [8.34, 3.744, 14.005], [5.692, 2.506, 9.911], [9.659, 2.205, 17.746], [1.841, 10.035, 14.297], [0.808, 8.176, 16.43]]}, "structure_after_r2SCAN": {"cell_angstrom": [10.5, 10.5, 29.0], "elements": "O Si Si O O Si Si O O Si O O Si O O O O O Si O O O O O O O O O Si O O Si O O O Si Si O O O Si O O O Si O O Si O O Si Si Si O Si O O O O Si O O Si Si Si O Si Si O O O O O O Hf O Hf Hf O O O O Hf Hf O Hf O O O O O O Hf Hf O O Hf Hf O O Hf O O Hf Hf O O O O Hf Hf O O Hf O O Hf O O O O O Hf O O Hf O Hf O Hf O O O O Hf O O O Hf O O O O Hf O O Lu O O O O O O B B B Lu O O Lu O O Lu B", "tags": "01110100000101101000111101010101000000001111011110100011100101011101100111221122212122111222121122112212222111121121112212121211122222121122112111111111111111111111", "positions_angstrom": [[0.079, 10.281, 7.771], [4.799, 8.978, 14.894], [7.126, 6.195, 11.914], [0.89, 3.515, 9.902], [1.404, 2.57, 7.567], [6.97, 3.284, 9.207], [5.028, 10.358, 7.136], [2.867, 2.865, 5.457], [10.083, 4.404, 7.791], [9.795, 4.608, 6.18], [2.537, 8.238, 8.54], [7.356, 7.059, 13.275], [1.362, 2.436, 5.946], [9.139, 9.003, 11.778], [4.493, 0.452, 11.041], [9.0, 10.304, 5.612], [7.661, 7.116, 10.653], [5.268, 10.115, 8.715], [1.043, 3.939, 8.367], [8.203, 4.44, 5.828], [8.62, 9.127, 9.19], [3.724, 9.866, 15.877], [1.619, 2.178, 12.191], [0.756, 8.978, 10.188], [4.459, 1.349, 6.832], [0.809, 10.217, 12.53], [0.972, 0.906, 5.556], [4.682, 8.213, 10.354], [0.024, 10.211, 6.134], [2.064, 4.651, 11.889], [4.045, 9.175, 6.602], [4.644, 2.07, 10.962], [6.815, 3.069, 7.611], [0.403, 8.743, 5.612], [2.076, 5.134, 7.972], [9.358, 0.05, 8.824], [3.682, 5.298, 8.194], [0.218, 3.483, 5.419], [10.279, 6.094, 5.73], [7.656, 1.917, 5.493], [4.323, 6.737, 10.914], [0.476, 6.641, 12.684], [5.525, 6.051, 11.725], [4.946, 2.838, 12.324], [0.621, 7.326, 6.353], [4.03, 5.607, 9.742], [10.525, 2.734, 13.876], [5.246, 9.717, 10.28], [6.738, 9.655, 10.901], [2.228, 7.192, 6.142], [5.7, 2.803, 13.784], [4.264, 2.882, 6.303], [7.805, 0.562, 6.357], [8.265, 0.832, 7.902], [10.459, 9.883, 11.26], [4.518, 2.142, 14.71], [7.906, 4.784, 11.989], [6.435, 10.212, 6.353], [4.238, 3.925, 7.561], [1.606, 6.195, 11.688], [4.31, 6.599, 7.441], [1.143, 6.437, 10.134], [3.308, 7.849, 7.151], [1.97, 3.274, 11.085], [1.134, 7.763, 9.215], [9.86, 0.607, 10.27], [7.058, 3.302, 6.04], [7.997, 8.686, 10.625], [3.02, 6.98, 11.825], [5.545, 3.432, 5.424], [0.199, 7.421, 7.937], [3.315, 2.748, 10.334], [9.241, 0.552, 15.688], [7.714, 5.558, 17.282], [4.761, 3.623, 21.697], [0.879, 3.626, 23.171], [6.649, 8.956, 19.23], [3.996, 7.213, 17.466], [6.176, 5.378, 21.214], [3.647, 5.373, 21.409], [3.321, 0.122, 23.22], [5.101, 5.367, 17.351], [7.424, 1.872, 22.797], [1.034, 5.262, 19.117], [8.898, 5.373, 21.409], [7.425, 8.871, 22.798], [2.07, 3.379, 18.915], [2.372, 7.413, 16.262], [5.414, 8.889, 17.647], [8.57, 7.121, 23.221], [6.13, 3.626, 23.169], [6.174, 1.876, 21.212], [3.717, 3.817, 17.818], [2.176, 8.87, 22.799], [2.946, 3.336, 16.02], [10.88, 8.295, 17.27], [2.175, 5.372, 22.8], [4.762, 7.123, 21.698], [10.285, 5.448, 17.562], [7.432, 3.508, 18.852], [2.175, 1.872, 22.797], [0.88, 0.126, 23.171], [6.166, 4.267, 14.349], [10.012, 3.623, 21.697], [10.012, 7.124, 21.698], [0.879, 7.127, 23.173], [0.925, 1.876, 21.214], [7.093, 2.033, 13.625], [7.458, 0.278, 19.709], [7.678, 9.944, 16.212], [6.326, 5.433, 19.038], [3.648, 8.872, 21.409], [4.985, 3.763, 19.541], [9.002, 7.209, 17.716], [8.571, 0.121, 23.22], [4.488, 1.902, 17.825], [0.744, 1.82, 19.044], [8.893, 5.477, 14.686], [3.32, 7.12, 23.222], [3.647, 1.874, 21.408], [7.651, 7.058, 19.288], [8.897, 8.873, 21.409], [3.908, -0.065, 17.826], [3.321, 3.622, 23.223], [10.519, 7.177, 19.521], [10.011, 0.124, 21.696], [4.955, 0.069, 19.594], [6.259, 1.784, 19.032], [10.344, 0.084, 19.614], [4.76, 0.123, 21.696], [6.129, 0.127, 23.17], [0.926, 5.377, 21.215], [8.897, 1.874, 21.407], [6.129, 7.126, 23.173], [1.053, 9.029, 19.065], [0.926, 8.876, 21.213], [8.327, 7.854, 15.853], [0.718, 8.486, 14.934], [7.426, 5.372, 22.799], [6.176, 8.876, 21.214], [5.05, 7.023, 19.485], [10.116, 3.656, 19.491], [8.571, 3.622, 23.222], [8.947, 3.916, 17.632], [8.29, 9.111, 18.003], [8.598, 2.894, 15.914], [9.488, 7.364, 13.887], [6.882, 0.86, 17.349], [3.975, 9.021, 13.527], [2.754, 5.718, 18.31], [1.989, 0.441, 18.298], [2.936, 8.65, 18.597], [6.248, 9.69, 14.889], [9.353, 1.772, 16.223], [1.184, 2.262, 13.497], [3.23, 2.437, 15.058], [6.767, 6.099, 15.228], [2.177, 1.689, 14.419], [5.012, 7.461, 15.545], [8.579, 3.595, 13.743], [5.865, 2.367, 9.891], [10.134, 2.078, 17.361], [2.169, 9.882, 14.045], [1.192, 8.025, 16.132]]}, "run_times": ["melt and quench of 2 cells with the learned potential PET-MAD, 64 runs (164 atoms): 3,859 to 5,714 s each on 4 vCPUs (AMD EPYC, Intel Xeon).", "r²SCAN relaxation, 127 runs (164 atoms): 118 to 786 s each on 16 vCPUs (AMD EPYC, Intel Xeon).", "HSE06 single point, 4 runs (164 atoms): 453 to 815 s each on 16 vCPUs (AMD EPYC, Intel Xeon)."]}